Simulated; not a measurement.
{"formula": "RbAu2F7", "space_group": "C2/c", "property": "spin–orbit splittings at the band edges", "method": {"name": "r²SCAN with spin–orbit coupling", "program": "dft", "known_error": "In our tests on 11 semiconductors with no atom heavier than tellurium, r²SCAN's split-off energies were typically 5% under the measured ones (in Carrier and Wei, arXiv:cond-mat/0403409), while its gaps are usually too narrow, and its spin splittings have had only one test against measurement (Sakano et al., arXiv:1205.3005)."}, "notes": ["The bands, and so the gap, were made self-consistent with spin–orbit coupling, with no atom moved.", "The crystal has an inversion, which with time reversal keeps every level twofold, so no band's spins are split.", "Coordinates of k are in the reciprocal axes of the conventional cell.", "The remaining notes are on the crystal's structure and ground state.", "In our tests on compounds of Rh, Ir, Pd, Pt or Au with oxygen or a halogen, the gap in r²SCAN was typically 30 to 50% narrower than HSE06's, which may itself be too wide.", "With spin–orbit coupling a gap in r²SCAN is usually too narrow, so it needn't be nearer the real one than the gap without."], "values": {"r²SCAN_gap_without_the_coupling_eV": 2.33, "r²SCAN_gap_with_the_coupling_eV": 2.21, "valence_top_at": "Γ", "conduction_bottom_at": "near k = (0.5, 0, 0.02)", "valence_spin_splitting_meV": 0, "valence_spin_splitting_coefficient_α_eV_Å": 0, "conduction_spin_splitting_meV": 0, "conduction_spin_splitting_coefficient_α_eV_Å": 0}, "structure": {"cell": {"a": 11.186, "b": 10.187, "c": 7.46, "beta": 124.69}, "sites": [["Rb", "4e", 0, 0.1895, 0.25], ["Au", "8f", 0.1876, 0.3962, 0.8476], ["F", "4e", 0, 0.693, 0.25], ["F", "8f", 0.1292, 0.0296, 0.055], ["F", "8f", 0.1389, 0.4522, 0.4475], ["F", "8f", 0.2375, 0.2432, 0.7499]], "relaxed_in": "r²SCAN", "starting_structure": "a guess, made by putting other elements into another crystal's structure, and relaxing or resizing it with learned potentials"}, "ground_state": {"method": "r²SCAN", "program": "dft", "energy_above_hull_meV_per_atom": 2, "magnetic_order": "none"}, "notes_on_the_results": {"notes": ["Without the coupling, neither edge is a threefold level that lies clear of the other bands, so no split-off energy is given."]}, "run_times": {"this_property": ["r²SCAN+SOC single point with band energies (20 atoms, 3×3×3 k-mesh, with a search for the band edges over many further k-points): 23 s on 16 vCPUs (Intel Xeon)."]}}